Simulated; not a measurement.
{"formula": "HfTiGe4", "space_group": "Amm2", "property": "Bader charges", "method": {"name": "r²SCAN, with Bader's analysis of the density", "program": "our DFT code", "known_error": "In our tests on over 100 crystals, our DFT code's and VASP's mean charges of an element differed by 0.01 e in the median, and by about 0.3 e at most, in perchlorates, where our DFT code's match a calculation with all the electrons."}, "notes": ["Sites are numbered by element in the order of the structure's list, and are given only where an element's atoms differ by 0.05 e or more.", "A Bader charge is not an oxidation state: in a salt it's usually smaller, and in an alloy it also counts how the atoms share the space.", "Our own script averages the atoms' charges, and gives any maximum of the density on a bond between two like atoms of a non-metal or metalloid to those atoms.", "Electrons between the atoms, as in an electride, count as an atom's unless the density has a maximum there.", "The values leave out spin–orbit coupling."], "structure": {"cell": {"a": 3.709, "b": 3.725, "c": 14.726}, "sites": [["Hf", "2a", 0, 0, 0], ["Ti", "2b", 0.5, 0, 0.2132], ["Ge", "2a", 0, 0, 0.3533], ["Ge", "2a", 0, 0, 0.6723], ["Ge", "2b", 0.5, 0, 0.5525], ["Ge", "2b", 0.5, 0, 0.8527]], "relaxed_in": "r²SCAN", "starting_structure": "a calculated one, made by putting other elements into a structure from the Materials Project or the Crystallography Open Database and relaxing it with the learned potential PET-OMat"}, "values": {"mean_charges_e": {"Hf": 1.51, "Ti": 1.31, "Ge": -0.71}, "charges_of_unlike_sites_e": {"Ge1": -0.54, "Ge2": -0.76, "Ge3": -0.98, "Ge4": -0.54}, "mean_basin_volumes_Å3": {"Hf": 14.1, "Ti": 10.8, "Ge": 19.2}}, "ground_state": {"method": "r²SCAN", "program": "our DFT code", "energy_above_hull_meV_per_atom": 52, "magnetic_order": "none"}, "run_times": {"this_property": ["Our DFT code, r²SCAN single point with Bader charges (6 atoms, 896 k-points): 56 s on 4 vCPUs (AMD EPYC)."]}}